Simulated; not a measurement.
{"series": "On fluorinated α-Al₂O₃(0001), with 15.3 F per nm², one Al atom takes one NH₂ after another", "what_changes": "their number", "about": "These values are gathered from the members' own records, and the series may have further members that aren't given here. A pair of members is compared in the methods that have both. The methods disagree on it if two put it in opposite orders, each by more than any stated margin, and it's otherwise too close to tell if one is within that margin. Signs are counted likewise. A percentage is null where the mean size is within the margin. Agreement between methods doesn't show that they're right.", "quantities": [{"quantity": "the energy to take up the last ligand from its acid, in eV", "methods_and_checks": ["A model of a step in thermal atomic layer etching. Materials and reagents are varied systematically, so this pair needn't be a known or workable etch. Each value is the energy of its equation's right side less the left, so a large positive one is a very unfavourable step. What isn't in square brackets is a gas. Each gas is the one written molecule, though some would condense or form dimers, as those of Al and Ga do strongly. Plane-wave PAW DFT, with no zero-point terms. Learned potentials proposed the structures, r²SCAN+rVV10 converged them, and any other method is a single point on those. RPBE has no dispersion term, so can put a state that dispersion binds, as it does a large adsorbed molecule, far too high. This sort missed our check against the temperatures at which chlorosilanes and TiCl₄ begin to etch fluoride powders, which tests only an order. Over 17 cases, the energy of an atom's whole removal from one flat face in r²SCAN+rVV10 put 28 of 38 like pairs (74%) in the measured order, where the mark was 75% and chance gives 50%. Those cases rest on seven slabs, and no other ligand or sort of surface was tested. With two or more ligands on the atom, one search alone can miss a far lower form. "], "members": [{"member": "1", "note": "[surface] + NH₃ → [Al with 1 NH₂] + HF. Its own record lists a doubt.", "r²SCAN+rVV10": 0.81, "HSE06-D3(BJ)": 0.63, "rev-vdW-DF2": 0.72, "RPBE": 0.92, "ωB97M-V": 0.72}, {"member": "2", "note": "[Al with 1 NH₂] + NH₃ → [Al with 2 NH₂] + HF. Its own record lists a doubt.", "r²SCAN+rVV10": 0.97, "HSE06-D3(BJ)": 0.79, "rev-vdW-DF2": 0.88, "RPBE": 1.09, "ωB97M-V": 0.88}, {"member": "3", "note": "[Al with 2 NH₂] + NH₃ → [Al with 3 NH₂] + HF. Its own record lists a doubt.", "r²SCAN+rVV10": 1.07, "HSE06-D3(BJ)": 0.88, "rev-vdW-DF2": 0.97, "RPBE": 1.19, "ωB97M-V": 0.97}], "agreement": {"margin": 0.03, "all methods but RPBE": {"on_each_member's_sign": {"agree": 3, "disagree": 0}, "on_each_pair's_order": {"agree": 3, "disagree": 0}}, "all methods": {"on_each_member's_sign": {"agree": 3, "disagree": 0}, "on_each_pair's_order": {"agree": 3, "disagree": 0}}, "HSE06-D3(BJ) against r²SCAN+rVV10": {"on_each_member's_sign": {"agree": 3, "disagree": 0}, "on_each_pair's_order": {"agree": 3, "disagree": 0}, "mean_difference": -0.183, "mean_absolute_difference_as_percent_of_the_mean_size": 19.3, "mean_absolute_difference_in_changes_between_members_as_percent_of_their_mean_size": 3.8}, "rev-vdW-DF2 against r²SCAN+rVV10": {"on_each_member's_sign": {"agree": 3, "disagree": 0}, "on_each_pair's_order": {"agree": 3, "disagree": 0}, "mean_difference": -0.0933, "mean_absolute_difference_as_percent_of_the_mean_size": 9.8, "mean_absolute_difference_in_changes_between_members_as_percent_of_their_mean_size": 3.8}, "ωB97M-V against r²SCAN+rVV10": {"on_each_member's_sign": {"agree": 3, "disagree": 0}, "on_each_pair's_order": {"agree": 3, "disagree": 0}, "mean_difference": -0.0933, "mean_absolute_difference_as_percent_of_the_mean_size": 9.8, "mean_absolute_difference_in_changes_between_members_as_percent_of_their_mean_size": 3.8}, "RPBE against r²SCAN+rVV10": {"on_each_member's_sign": {"agree": 3, "disagree": 0}, "on_each_pair's_order": {"agree": 3, "disagree": 0}, "mean_difference": 0.117, "mean_absolute_difference_as_percent_of_the_mean_size": 12.3, "mean_absolute_difference_in_changes_between_members_as_percent_of_their_mean_size": 3.8}}}, {"quantity": "the energy for the atom to leave with its ligands, in eV", "methods_and_checks": ["A model of a step in thermal atomic layer etching. Materials and reagents are varied systematically, so this pair needn't be a known or workable etch. Each value is the energy of its equation's right side less the left, so a large positive one is a very unfavourable step. What isn't in square brackets is a gas. Each gas is the one written molecule, though some would condense or form dimers, as those of Al and Ga do strongly. Plane-wave PAW DFT, with no zero-point terms. Learned potentials proposed the structures, r²SCAN+rVV10 converged them, and any other method is a single point on those. RPBE has no dispersion term, so can put a state that dispersion binds, as it does a large adsorbed molecule, far too high. This sort missed our check against the temperatures at which chlorosilanes and TiCl₄ begin to etch fluoride powders, which tests only an order. Over 17 cases, the energy of an atom's whole removal from one flat face in r²SCAN+rVV10 put 28 of 38 like pairs (74%) in the measured order, where the mark was 75% and chance gives 50%. Those cases rest on seven slabs, and no other ligand or sort of surface was tested. With two or more ligands on the atom, one search alone can miss a far lower form. "], "members": [{"member": "1", "note": "[Al with 1 NH₂] → [vacancy] + AlF₂(NH₂). Its own record lists a doubt.", "r²SCAN+rVV10": 4.91, "HSE06-D3(BJ)": 4.77, "rev-vdW-DF2": 4.11, "RPBE": 2.38, "ωB97M-V": 4.77}, {"member": "2", "note": "[Al with 2 NH₂] → [vacancy] + AlF(NH₂)₂. Its own record lists a doubt.", "r²SCAN+rVV10": 4.97, "HSE06-D3(BJ)": 4.94, "rev-vdW-DF2": 4.23, "RPBE": 2.3, "ωB97M-V": 4.89}, {"member": "3", "note": "[Al with 3 NH₂] → [vacancy] + Al(NH₂)₃. Its own record lists a doubt.", "r²SCAN+rVV10": 5.07, "HSE06-D3(BJ)": 5.16, "rev-vdW-DF2": 4.38, "RPBE": 2.26, "ωB97M-V": 5.04}], "agreement": {"margin": 0.03, "all methods but RPBE": {"on_each_member's_sign": {"agree": 3, "disagree": 0}, "on_each_pair's_order": {"agree": 3, "disagree": 0}}, "all methods": {"on_each_member's_sign": {"agree": 3, "disagree": 0}, "on_each_pair's_order": {"agree": 0, "disagree": 3}}, "HSE06-D3(BJ) against r²SCAN+rVV10": {"on_each_member's_sign": {"agree": 3, "disagree": 0}, "on_each_pair's_order": {"agree": 3, "disagree": 0}, "mean_difference": -0.0267, "mean_absolute_difference_as_percent_of_the_mean_size": 1.7, "mean_absolute_difference_in_changes_between_members_as_percent_of_their_mean_size": 143.8}, "rev-vdW-DF2 against r²SCAN+rVV10": {"on_each_member's_sign": {"agree": 3, "disagree": 0}, "on_each_pair's_order": {"agree": 3, "disagree": 0}, "mean_difference": -0.743, "mean_absolute_difference_as_percent_of_the_mean_size": 14.9, "mean_absolute_difference_in_changes_between_members_as_percent_of_their_mean_size": 68.7}, "ωB97M-V against r²SCAN+rVV10": {"on_each_member's_sign": {"agree": 3, "disagree": 0}, "on_each_pair's_order": {"agree": 3, "disagree": 0}, "mean_difference": -0.0833, "mean_absolute_difference_as_percent_of_the_mean_size": 1.7, "mean_absolute_difference_in_changes_between_members_as_percent_of_their_mean_size": 68.8}, "RPBE against r²SCAN+rVV10": {"on_each_member's_sign": {"agree": 3, "disagree": 0}, "on_each_pair's_order": {"agree": 0, "disagree": 3}, "mean_difference": -2.67, "mean_absolute_difference_as_percent_of_the_mean_size": 53.6, "mean_absolute_difference_in_changes_between_members_as_percent_of_their_mean_size": 175.0}}}, {"quantity": "the energy of the whole removal from this site, in eV", "methods_and_checks": ["A model of a step in thermal atomic layer etching. Materials and reagents are varied systematically, so this pair needn't be a known or workable etch. Each value is the energy of its equation's right side less the left, so a large positive one is a very unfavourable step. What isn't in square brackets is a gas. Each gas is the one written molecule, though some would condense or form dimers, as those of Al and Ga do strongly. Plane-wave PAW DFT, with no zero-point terms. Learned potentials proposed the structures, r²SCAN+rVV10 converged them, and any other method is a single point on those. RPBE has no dispersion term, so can put a state that dispersion binds, as it does a large adsorbed molecule, far too high. This sort missed our check against the temperatures at which chlorosilanes and TiCl₄ begin to etch fluoride powders, which tests only an order. Over 17 cases, the energy of an atom's whole removal from one flat face in r²SCAN+rVV10 put 28 of 38 like pairs (74%) in the measured order, where the mark was 75% and chance gives 50%. Those cases rest on seven slabs, and no other ligand or sort of surface was tested. With two or more ligands on the atom, one search alone can miss a far lower form. "], "members": [{"member": "1", "note": "[surface] + NH₃ → [vacancy] + AlF₂(NH₂) + HF. Its own record lists a doubt.", "r²SCAN+rVV10": 5.72, "HSE06-D3(BJ)": 5.4, "rev-vdW-DF2": 4.83, "RPBE": 3.3, "ωB97M-V": 5.49}, {"member": "2", "note": "[surface] + 2 NH₃ → [vacancy] + AlF(NH₂)₂ + 2 HF. Its own record lists a doubt.", "r²SCAN+rVV10": 6.75, "HSE06-D3(BJ)": 6.36, "rev-vdW-DF2": 5.83, "RPBE": 4.31, "ωB97M-V": 6.48}, {"member": "3", "note": "[surface] + 3 NH₃ → [vacancy] + Al(NH₂)₃ + 3 HF. Its own record lists a doubt.", "r²SCAN+rVV10": 7.91, "HSE06-D3(BJ)": 7.46, "rev-vdW-DF2": 6.96, "RPBE": 5.46, "ωB97M-V": 7.6}], "agreement": {"margin": 0.03, "all methods but RPBE": {"on_each_member's_sign": {"agree": 3, "disagree": 0}, "on_each_pair's_order": {"agree": 3, "disagree": 0}}, "all methods": {"on_each_member's_sign": {"agree": 3, "disagree": 0}, "on_each_pair's_order": {"agree": 3, "disagree": 0}}, "HSE06-D3(BJ) against r²SCAN+rVV10": {"on_each_member's_sign": {"agree": 3, "disagree": 0}, "on_each_pair's_order": {"agree": 3, "disagree": 0}, "mean_difference": -0.387, "mean_absolute_difference_as_percent_of_the_mean_size": 5.7, "mean_absolute_difference_in_changes_between_members_as_percent_of_their_mean_size": 5.9}, "rev-vdW-DF2 against r²SCAN+rVV10": {"on_each_member's_sign": {"agree": 3, "disagree": 0}, "on_each_pair's_order": {"agree": 3, "disagree": 0}, "mean_difference": -0.92, "mean_absolute_difference_as_percent_of_the_mean_size": 13.5, "mean_absolute_difference_in_changes_between_members_as_percent_of_their_mean_size": 2.7}, "ωB97M-V against r²SCAN+rVV10": {"on_each_member's_sign": {"agree": 3, "disagree": 0}, "on_each_pair's_order": {"agree": 3, "disagree": 0}, "mean_difference": -0.27, "mean_absolute_difference_as_percent_of_the_mean_size": 4.0, "mean_absolute_difference_in_changes_between_members_as_percent_of_their_mean_size": 3.7}, "RPBE against r²SCAN+rVV10": {"on_each_member's_sign": {"agree": 3, "disagree": 0}, "on_each_pair's_order": {"agree": 3, "disagree": 0}, "mean_difference": -2.44, "mean_absolute_difference_as_percent_of_the_mean_size": 35.9, "mean_absolute_difference_in_changes_between_members_as_percent_of_their_mean_size": 1.4}}}]}